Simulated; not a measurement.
{"step": "Pt(CH3)2(CO)* → Pt(CH3)2* + CO*", "face": "Pt(111)", "about": "Part of a network of reactions for the thermal atomic layer deposition of Pt on itself. The slab was cut from the crystal at rev-vdW-DF2's lattice (a = 3.954 Å), and is 6.8 Å thick, with its lowest 50% of atoms held. In rev-vdW-DF2's tests of this slab with Cl, CO and an adatom, a finer k-mesh than the energies' moved an energy of adsorption by up to 0.02 eV (1.5%), a wider cell (where the site was the same) by 0.03 eV (1.7%), and more held layers by 0.04 eV (2.7%), where the percentages are of those energies' mean size.", "method": "Plane-wave PAW DFT in our DFT code. rev-vdW-DF2 made the structures and vibrations, from starts that learned potentials proposed, and r²SCAN+rVV10, optB88-vdW and RPBE are single points on those structures. optB88-vdW is close kin to rev-vdW-DF2, so their agreement shows little, and RPBE has no dispersion, so it binds large fragments too weakly. A star marks what is adsorbed. Each fragment is alone in its cell on a clean face, where a film that grows is crowded and rough. Energies are electronic, with no zero-point energy unless they say so. The slab is Pt76, with its lowest 38 atoms held, in a cell of 1.29 nm² by 25 Å, with a dipole correction. Its k-mesh is 2×2 shifted for structures and 3×3 shifted for energies, which are extrapolated from a Gaussian smearing of 0.2 eV. Each energy had a search for lower electronic states. rev-vdW-DF2's also tested for a magnet, and the other methods have spin only where it found one. Wavenumbers are with the slab held still, so by the reduced mass the stretch of a bond to one of its atoms is too low, by up to about half where that atom is much the lighter. Reactants and products are each at their lowest found, and apart, from runs that aren't among those timed here. Atoms count as bonded within 1.22 times the sum of their covalent radii plus 0.1 Å, and hollows of different stacking aren't told apart.", "search": "The learned potential PET-MAD began 18 scans and 40 guesses with the bonds half made, and refined the lowest, which it also tried at 24 other places. Another learned potential climbed from 32 copies of the lowest tops. DFT tried 3 of the lowest paths, and a lower one may exist. Moves between sites and conformers are taken to be faster than the step. One calculator jumped between all these structures, which is the likely cause of any warning on its trajectory's energy.", "known_errors": ["Against 15 barriers of small molecules on Ru, Rh, Ir and NiAl, derived from measurements (three are those of functionals that match molecular beams, one of them RPBE), the mean absolute error was 0.41 eV (46% of the mean size) in rev-vdW-DF2, 0.50 (55%) in r²SCAN+rVV10, 0.35 (39%) in optB88-vdW and 0.16 (18%) in RPBE. On average rev-vdW-DF2 put the 7 from the gas 0.56 eV (77%) too low, the 5 splittings on the surface 0.29 eV (31%) too low and the 3 recombinations 0.28 eV (22%) too high. In rev-vdW-DF2, 29 differences between them of over 0.2 eV (0.87 on average) were 58% off, and 86% had the right sign. So rev-vdW-DF2 missed our pass mark (0.2 eV and 25%, with differences under 50% off and 85% right in sign). RPBE met it. Trends between faces are barely tested. No measured case had a halogen, a precursor or a large ligand, or was on Mo or a silicide.", "In all 26 whole reactions that were checked against tabulated enthalpies (of metal halides, carbonyls and RuO₄), all four methods put the way from the gaseous precursor to the film too far uphill, by a mean 1.6 to 1.9 eV a molecule (47% to 57% of the mean size). Their spread doesn't show this error, and how it's shared among the steps is unknown.", "A random 162 steps were searched again on PET-MAD alone, about three times as hard and from another seed. In rev-vdW-DF2 its top was over 0.1 eV lower (about 14% of a typical barrier) in 24, and that much higher in 11. Only 10 of the lower ones were converged saddles that lead to the products, and those were at most 0.5 eV lower.", "As a test of the program alone, VASP made r²SCAN+rVV10 single points on the same structures for 1099 steps of smaller fragments without spin. Its barriers differed from our DFT code's by a mean 0.004 eV (0.6% of their mean size), and by at most 0.03."], "outcome": "The top is a saddle that was converged on DFT's forces, with a negative curvature along its mode. DFT relaxations from its two sides gave the structures before and after it. Those could stop at 0.05 eV/Å, so either may be a shelf and no true minimum.", "top_above_the_reactants_eV": {"rev-vdW-DF2": 0.25, "r²SCAN+rVV10": 0.19, "optB88-vdW": 0.23, "RPBE": 0.27, "range": "0.08 eV, 34% of their mean size (0.06 eV without RPBE)"}, "reaction_energy_eV": {"rev-vdW-DF2": -0.24, "r²SCAN+rVV10": -0.27, "optB88-vdW": -0.21, "RPBE": -0.26, "range": "0.06 eV, 24% of their mean size (0.06 eV without RPBE)", "signs": "agree"}, "rates": {"about": "By transition-state theory, at kT/h over the highest in free energy of the top and the two sides, with no tunnelling, diffusion or count of equivalent paths. Where two fragments meet, a constant is per site, and is to be multiplied by both coverages. The adsorbate's atoms vibrate harmonically on a rigid slab, with imaginary modes and those under 50 cm⁻¹ raised to that, which understates the entropy of what is loosely bound.", "°C": [200, 300, 400], "forward": {"rev-vdW-DF2_zero_point_change_to_the_top_eV": -0.01, "rev-vdW-DF2_prefactor_over_the_top_at_300_°C_per_s": "3.4e+12", "log10_rate_constant_per_s": {"rev-vdW-DF2": [9.9, 10.4, 10.7], "r²SCAN+rVV10": [10.6, 11.0, 11.2], "optB88-vdW": [10.1, 10.5, 10.9], "RPBE": [9.7, 10.2, 10.6], "range": [0.9, 0.8, 0.6], "range_without_RPBE": [0.7, 0.6, 0.5]}}, "backward": {"rev-vdW-DF2_zero_point_change_to_the_top_eV": 0.04, "rev-vdW-DF2_prefactor_over_the_top_at_300_°C_per_s": "1.2e+12", "log10_rate_constant_per_s": {"rev-vdW-DF2": [6.5, 7.4, 8.1], "r²SCAN+rVV10": [6.8, 7.7, 8.3], "optB88-vdW": [7.0, 7.9, 8.5], "RPBE": [6.0, 7.0, 7.8], "range": [1.0, 0.9, 0.7], "range_without_RPBE": [0.5, 0.5, 0.4]}}}, "in_rev-vdW-DF2": {"apart": {"Pt(CH3)2(CO)*": "Pt to 3 Pt; C to 1 Pt", "Pt(CH3)2*": "Pt to 3 Pt", "CO*": "C to 3 Pt"}, "along_the_path": {"before": {"eV_against_the_top_on_the_structures_mesh": -0.23, "parting_Pt1–C10_Å": 2.05, "bonded": "Pt to 3 Pt; C to 1 Pt"}, "top": {"eV_against_the_top_on_the_structures_mesh": 0.0, "parting_Pt1–C10_Å": 2.8, "bonded": "Pt to 3 Pt; C to 1 Pt"}, "after": {"eV_against_the_top_on_the_structures_mesh": -0.34, "parting_Pt1–C10_Å": 4.09, "bonded": "Pt to 3 Pt; C to 1 Pt"}}, "at_the_top": {"bonds_to_the_slab_Å": {"Pt1–Pt(s)": [2.54, 2.72, 3.06], "C10–Pt(s)": [1.86]}, "own_bonds_Å": {"Pt1–C2": 2.03, "Pt1–C6": 2.06, "C10–O11": 1.15}, "bader_charge_e": 0.12, "bader_charges_e": {"Pt1": 0.21, "C2": -0.09, "C6": -0.1, "C10": 1.03, "O11": -1.08}, "work_function_eV": {"clean": 5.95, "with_it": 5.42}, "d_band_centre_of_the_bonded_atoms_when_clean_eV": -2.18, "largest_move_of_a_slab_atom_Å": 0.21, "wavenumbers_cm-1": "43i 46 48 56 85 97 109 117 140 173 237 297 386 465 522 552 741 777 788 815 1177 1202 1376 1384 1391 1408 2001 2918 2926 3007 3022 3028 3046", "structure_Å": "Pt1 0.00 0.00 2.15; C2 0.98 -1.38 3.27; H3 0.46 -2.35 3.23; H4 2.00 -1.48 2.86; H5 1.02 -1.00 4.30; C6 -1.47 -0.13 3.59; H7 -2.41 0.18 3.12; H8 -1.54 -1.16 3.96; H9 -1.19 0.56 4.40; C10 -1.23 2.51 2.00; O11 -1.31 2.97 3.06; Pt(s) -0.97 -0.91 -0.02; Pt(s) -1.24 2.01 0.21; Pt(s) 1.41 0.94 0.03"}}, "run_times": ["a search for a fragment's poses with the learned potential PET-MAD (87 atoms): 893 s on 16 vCPUs (Intel Xeon).", "a search for a step's saddles with the learned potential PET-MAD (87 atoms): 440 s on 16 vCPUs (Intel Xeon).", "rev-vdW-DF2 search for a saddle and its ends in our DFT code, with the learned potential PET-MAD choosing the steps (87 atoms): 1,650 s on 16 vCPUs (Intel Xeon).", "rev-vdW-DF2 relaxation of a slab in our DFT code (76 atoms): 85 s on 16 vCPUs (Intel Xeon).", "rev-vdW-DF2 single point on a slab in our DFT code, with a search for lower electronic states, 3 runs (76 to 87 atoms): 26 to 1,525 s each on 16 vCPUs (AMD EPYC, Intel Xeon).", "r²SCAN+rVV10 single point on a slab in our DFT code, with a search for lower electronic states, 2 runs (76 to 87 atoms): 201 to 398 s each on 16 vCPUs (AMD EPYC, Intel Xeon).", "optB88-vdW single point on a slab in our DFT code, with a search for lower electronic states, 2 runs (76 to 87 atoms): 96 to 106 s each on 16 vCPUs (AMD EPYC).", "RPBE single point on a slab in our DFT code, with a search for lower electronic states, 2 runs (76 to 87 atoms): 88 to 143 s each on 16 vCPUs (Intel Xeon).", "searches for saddles and their ends with a learned potential, and not DFT (87 atoms): 9 s on one shared H100.", "rev-vdW-DF2 force constants of an adsorbate by finite differences in our DFT code, 2 runs (87 atoms): 1,086 to 1,240 s each on 16 vCPUs (AMD EPYC, Intel Xeon)."]}